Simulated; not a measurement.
{"formula": "La4Rh2I", "space_group": "R-3m", "property": "Bader charges", "method": {"name": "r²SCAN+rVV10, with Bader's analysis of the density", "program": "our DFT code", "known_error": "In our tests on over 100 crystals, our DFT code's and VASP's mean charges of an element differed by 0.01 e in the median, and by about 0.3 e at most, in perchlorates, where our DFT code's match a calculation with all the electrons."}, "notes": ["Sites are numbered by element in the order of the structure's list, and are given only where an element's atoms differ by 0.05 e or more.", "A Bader charge is not an oxidation state: in a salt it's usually smaller, and in an alloy it also counts how the atoms share the space.", "Our own script averages the atoms' charges, and gives any maximum of the density on a bond between two like atoms of a non-metal or metalloid to those atoms.", "Electrons between the atoms, as in an electride, count as an atom's unless the density has a maximum there.", "The values leave out spin–orbit coupling."], "values": {"mean_charges_e": {"La": 1.14, "Rh": -1.88, "I": -0.82}, "charges_of_unlike_sites_e": {"La1": 0.92, "La2": 1.37}, "mean_basin_volumes_Å3": {"La": 29.5, "Rh": 32.0, "I": 43.4}}, "structure": {"cell": {"a": 4.198, "c": 44.302}, "sites": [["La", "6c", 0, 0, 0.1264], ["La", "6c", 0, 0, 0.2754], ["Rh", "6c", 0, 0, 0.4257], ["I", "3a", 0, 0, 0]], "relaxed_in": "r²SCAN+rVV10", "starting_structure": "a calculated one from the Open Quantum Materials Database"}, "ground_state": {"method": "r²SCAN+rVV10", "program": "our DFT code", "energy_above_hull_meV_per_atom": 39, "magnetic_order": "none"}, "run_times": {"this_property": ["Our DFT code, r²SCAN+rVV10 single point with Bader charges (7 atoms, 432 k-points): 27 s on 4 vCPUs (Intel Xeon)."]}}